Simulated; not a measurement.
{"formula": "Mg4HfPd15", "space_group": "P4/mmm", "property": "electric field gradients and quadrupole couplings", "method": {"name": "r²SCAN", "program": "our DFT code", "known_error": "In our tests on 74 crystals, 83 quadrupole couplings of various elements lay typically 10% from the measured ones, and within 25% four times in five, though small ones can be far off."}, "notes": ["The gradients are for atoms at rest. Vzz is the tensor's principal value of largest size. A coupling is the size of eQVzz/h, for the isotope's tabulated quadrupole moment Q (Stone, IAEA, INDC(NDS)-0833, 2021). A site's number counts its element's sites in the structure's order.", "Spin–orbit coupling is left out, which can move the gradients at and beside Hf. In our tests it moved some heavy elements' by next to nothing, and Bi's in Bi₂Se₃ by over half."], "caution": "Some of these results are doubtful; see the notes after them.", "structure": {"cell": {"a": 3.955, "c": 19.613}, "sites": [["Mg", "2g", 0, 0, 0.2022], ["Mg", "2g", 0, 0, 0.4001], ["Hf", "1a", 0, 0, 0], ["Pd", "1c", 0.5, 0.5, 0], ["Pd", "2e", 0, 0.5, 0.5], ["Pd", "2h", 0.5, 0.5, 0.2015], ["Pd", "2h", 0.5, 0.5, 0.4012], ["Pd", "4i", 0, 0.5, 0.1005], ["Pd", "4i", 0, 0.5, 0.3014]], "relaxed_in": "r²SCAN", "starting_structure": "a calculated one from the Alexandria database"}, "values": {"sites": {"Mg1": {"Vzz_1e21_V_per_m2": 0.1, "asymmetry": 0.0, "Vzz_axis": "along c", "isotope": "25Mg", "quadrupole_coupling_size_MHz": 0.47, "highest_NQR_line_MHz": 0.141}, "Mg2": {"Vzz_1e21_V_per_m2": -0.03}, "Hf": {"Vzz_1e21_V_per_m2": -1.3, "asymmetry": 0.0, "isotope": "177Hf", "quadrupole_coupling_size_MHz": 106, "highest_NQR_line_MHz": 22.8}, "Pd1": {"Vzz_1e21_V_per_m2": -9.26, "asymmetry": 0.0, "isotope": "105Pd", "quadrupole_coupling_size_MHz": 148, "highest_NQR_line_MHz": 44.3}, "Pd2": {"Vzz_1e21_V_per_m2": -4.62, "asymmetry": 0.34, "isotope": "105Pd", "quadrupole_coupling_size_MHz": 73.7, "highest_NQR_line_MHz": 21.6}, "Pd3": {"Vzz_1e21_V_per_m2": -3.73, "asymmetry": 0.0, "isotope": "105Pd", "quadrupole_coupling_size_MHz": 59.6, "highest_NQR_line_MHz": 17.9}, "Pd4": {"Vzz_1e21_V_per_m2": -3.63, "asymmetry": 0.0, "isotope": "105Pd", "quadrupole_coupling_size_MHz": 57.9, "highest_NQR_line_MHz": 17.4}, "Pd5": {"Vzz_1e21_V_per_m2": -6.87, "asymmetry": 0.04, "isotope": "105Pd", "quadrupole_coupling_size_MHz": 110, "highest_NQR_line_MHz": 32.9}, "Pd6": {"Vzz_1e21_V_per_m2": -4.02, "asymmetry": 0.25, "isotope": "105Pd", "quadrupole_coupling_size_MHz": 64.2, "highest_NQR_line_MHz": 19.0}}}, "ground_state": {"method": "r²SCAN", "program": "our DFT code", "energy_above_hull_meV_per_atom": 9, "magnetic_order": "none"}, "notes_on_the_results": {"notes": ["At Mg1, a coarser mesh of k-points changes the gradient by 6%.", "At Mg2, a coarser mesh of k-points changes the gradient by 37%.", "The gradient at Pd1, Pd2, Pd3, Pd4, Pd5 and Pd6 is what is left of large parts that cancel. In our repeats of gradients over 0.3 × 10²¹ V/m² that passed our other checks, our DFT code's and VASP's sizes differed by over a quarter at 3 of 36 sites of Pd and 12 of 55 of Pt.", "At Hf, Pd1, Pd2, Pd3, Pd4, Pd5 and Pd6, a coarser mesh of k-points may change the gradient by up to a quarter, or by 0.04 × 10²¹ V/m² where it is small.", "At Mg2 the asymmetry comes out as 0.00, with Vzz along c, and 25Mg's coupling and highest NQR line as 0.133 and 0.04 MHz. Only Vzz is given as a value, and it shows only that the gradient is near zero, since in a metal so small a one may be mostly the k-mesh's noise."]}, "run_times": {"this_property": ["Our DFT code, r²SCAN single point with electric field gradients, 2 runs (20 atoms): 17 s (324 k-points) and 21 s (676 k-points) on 16 vCPUs (AMD EPYC)."]}}